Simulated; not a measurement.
{"formula": "Sr2EuSbO6", "space_group": "P2_1/c", "property": "dielectric response", "method": {"name": "r²SCAN finite displacements for the vibrations and the Born charges, by forces and Berry phases, and HSE06 perturbation theory for the electronic permittivity, at 0 K, in its magnetic order", "program": "dft", "known_error": "In our tests of this method on magnetic insulators in which HSE06 gave a value, most of them with a U, the electronic permittivity was typically 5% from the measured one (12 crystals, whose mean errors reached 10%), and the static one typically 7% (15, many measured at room temperature, whose mean errors reached 21%)."}, "notes": ["Perturbation theory here doesn't take r²SCAN with spin, so the electronic permittivity is HSE06's, on the same structure. In our tests HSE06's electronic permittivity was 5% below the measured one in MnO, but 20 and 51% above it in two compounds of Eu.", "The indices and the reflectance, at normal incidence, hold well below the gap and above the vibrations, and the polarisability is by Clausius and Mossotti's relation. A single permittivity is a mean over directions, and the single index and the reflectance follow from the mean electronic permittivity. The principal indices are listed lowest first, and the birefringence is their spread.", "Tensors have x along a and y in the plane of a and b, and a Born tensor is that of the atom at its site's listed position, with a row for each direction of the field. An element's sites are numbered in the structure's order.", "The listed frequencies are harmonic, at Γ and transverse, with each degenerate set given once. Stability away from Γ wasn't calculated.", "The values leave out spin–orbit coupling.", "The remaining notes are on the crystal's structure and ground state.", "r²SCAN puts Eu's filled 4f levels too high, which narrows the gap of a compound of divalent Eu or closes it, and its volume can be 5% too small. It also binds trivalent Eu too weakly, by about 0.6 eV for each Eu atom beyond its usual error, in our test against measurement.", "Beside the open 4f shell of trivalent Ce, Eu or Yb, the gap in r²SCAN usually opens at the 4f levels, and was 4 to 8 times too narrow in our tests on five oxides.", "r²SCAN can choose the wrong magnetic order, or give one to a crystal that really has none."], "caution": "Some of these results are doubtful; see the notes after them.", "values": {"static_permittivity": 16.7, "electronic_permittivity": 3.66, "ionic_permittivity": 13.0, "refractive_index": 1.91, "principal_refractive_indices": [1.907, 1.916, 1.917], "birefringence": 0.01, "reflectance_below_the_gap": 0.098, "electronic_polarisability_Å3_per_formula_unit": 16.2, "static_permittivity_tensor": [[15.4, 0, -0.1], [0, 16.6, 0], [-0.1, 0, 18.0]], "electronic_permittivity_tensor": [[3.67, 0, 0], [0, 3.67, 0], [0, 0, 3.64]], "born_charges_e": [{"site": "Sr", "mean": 2.48, "tensor": [[2.52, 0.09, -0.01], [0.16, 2.49, 0], [0.01, -0.01, 2.42]]}, {"site": "Eu", "mean": 4.02, "tensor": [[4.02, 0.24, -0.36], [-0.13, 4.04, 0.1], [0.23, 0.17, 3.99]]}, {"site": "Sb", "mean": 5.12, "tensor": [[5.08, 0.24, 0.48], [-0.28, 5.16, -0.08], [-0.4, -0.1, 5.11]]}, {"site": "O1", "mean": -2.35, "tensor": [[-2.59, 0.76, -0.03], [0.78, -2.62, -0.07], [0.01, -0.02, -1.83]]}, {"site": "O2", "mean": -2.35, "tensor": [[-2.55, -0.72, -0.06], [-0.75, -2.69, -0.07], [-0.01, -0.11, -1.82]]}, {"site": "O3", "mean": -2.35, "tensor": [[-1.93, 0.05, 0.04], [0.15, -1.79, 0.02], [0.07, -0.03, -3.32]]}], "infrared_active_frequencies_cm-1": [85, 91, 101, 110, 121, 127, 131, 144, 147, 174, 185, 187, 196, 203, 206, 244, 254, 266, 269, 301, 322, 325, 341, 351, 368, 379, 443, 572, 574, 576, 584, 592, 595], "permittivity_that_each_adds": [0.0, 0.2, 0.28, 0.92, 0.21, 0.0, 1.02, 0.78, 0.74, 0.66, 1.5, 1.21, 0.93, 0.38, 0.0, 0.02, 0.01, 0.07, 0.1, 0.22, 0.06, 0.85, 0.81, 0.97, 0.04, 0.01, 0.01, 0.07, 0.11, 0.16, 0.3, 0.09, 0.26], "other_optical_frequencies_cm-1": [103, 112, 113, 123, 141, 141, 148, 168, 172, 204, 249, 252, 338, 364, 391, 398, 402, 430, 497, 506, 509, 656, 704, 715], "highest_polar_longitudinal_frequency_cm-1": 706}, "measured": ["Measured on Sr2EuSbO6 (tetragonal): static permittivity 10.8 (at 1 MHz)."], "structure": {"cell": {"a": 5.86, "b": 5.924, "c": 10.199, "beta": 125.44}, "sites": [["Sr", "4e", 0.2409, 0.0376, 0.7504], ["Eu", "2a", 0, 0, 0], ["Sb", "2d", 0.5, 0, 0.5], ["O", "4e", 0.1884, 0.1961, 0.4587], ["O", "4e", 0.2603, 0.7282, 0.4516], ["O", "4e", 0.3523, 0.0278, 0.2684]], "relaxed_in": "r²SCAN", "starting_structure": "a calculated one from the Open Quantum Materials Database"}, "ground_state": {"method": "r²SCAN", "program": "dft", "energy_above_hull_meV_per_atom": 0, "magnetic_order": "ferromagnetic"}, "notes_on_the_results": {"notes": ["Of the 13.0 that the ions add to the mean permittivity, 1.50 comes from the vibration at 185 cm⁻¹ (kinetic energy 49% Eu, 29% O and 21% Sb) and 1.21 from that at 187 cm⁻¹ (59% Eu, 26% O and 11% Sb). The lowest vibration that adds 0.1 or more is at 91 cm⁻¹ (54% Eu and 34% Sr), and adds 0.20. The polar vibrations' mean frequency, weighted by what each adds and taken over inverse squares, is 172 cm⁻¹.", "The lowest optical vibration's kinetic energy is 42% Sr, 31% Eu, 14% O and 14% Sb, and the highest one's 100% O.", "Where the gap without exact exchange is narrow or closed, as it is here, HSE06's electronic permittivity can be far off.", "The structure's symmetry forbids piezoelectricity.", "For comparison, the crystal was relaxed again and calculated wholly in PBEsol, with a U of 8.8 eV on Eu. Its volume there is 0.9% smaller. Its gap on the k-mesh is then 3.10 eV. That gives a mean electronic permittivity of 4.16 and a static one of 18.3, with the lowest vibration at 83 cm⁻¹. That relaxation, and any run in PBEsol with phonons or Berry phases, count in this record's times, but not in its values.", "The remaining notes are on the crystal's structure and ground state.", "Learned potentials relaxed some other structures of this formula and put them higher, and DFT didn't calculate them, so one may still be lower.", "Its Eu has a moment of about 6 μB, which marks it as trivalent, or nearly so. The real trivalent ion has no moment in its ground state, since its orbital moment, which is left out here, cancels its spin. r²SCAN also puts its one empty majority-spin 4f level at or just above the Fermi level, which closes any real gap or makes it far too narrow."]}, "run_times": {"this_property": ["r²SCAN finite-difference Γ-point phonons with their ground state (20 atoms, 150 k-points, spin-polarised): 16 min on 16 vCPUs (AMD EPYC).", "r²SCAN single point with Berry-phase polarisation, 31 runs (20 atoms, 245 k-points, spin-polarised): 39 s to 1.7 min each on 16 vCPUs, summing to 41 min.", "HSE06 single point (20 atoms, 36 k-points, spin-polarised): 61 s on 16 vCPUs (AMD EPYC).", "HSE06 DFPT permittivity and Born charges with their ground state (20 atoms, 36 k-points, further k-points of its own for the field's response, spin-polarised): 7.0 min on 32 vCPUs (Intel Xeon).", "PBEsol+U single point, 4 runs (20 atoms, spin-polarised): from 8 s (24 k-points, light settings) to 24 s (36 k-points) on 4 vCPUs (AMD EPYC), summing to 55 s.", "PBEsol+U single point (20 atoms, 150 k-points, spin-polarised): 20 s on 16 vCPUs (AMD EPYC).", "PBEsol+U search for the lowest filling of the orbitals, 2 runs (20 atoms, 8 k-points, spin-polarised, light settings): 12 to 87 s each on 4 vCPUs (AMD EPYC).", "PBEsol+U relaxation (20 atoms, 36 k-points, spin-polarised, 5 steps): 15 s on 16 vCPUs (Intel Xeon).", "PBEsol+U single point with band energies, 3 runs (20 atoms, 150 k-points, spin-polarised): from 24 s (bands at 15 k-points) to 40 s (bands at 75 k-points) on 16 vCPUs, summing to 99 s.", "PBEsol+U DFPT Γ-point phonons, permittivity and Born charges with their ground state (20 atoms, 36 k-points, 144-point k-mesh for the field's response in a reduced basis, spin-polarised): 16 min on 16 vCPUs (AMD EPYC).", "Together these used 24 vCPU-hours."]}}